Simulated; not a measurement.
{"formula": "La2AuZn4Ge3", "space_group": "P-4m2", "property": "orbital make-up of the electronic states", "method": {"name": "r²SCAN, with Löwdin's projections of the states", "program": "our DFT code", "known_error": "In our tests on 61 crystals, our DFT code and VASP agreed within 0.05 eV on a centre and 1 point on a share nine times in ten, but another choice of orbitals often changes a share by 10 to 60% of itself, and typically moves a centre by 0.1 eV, or by 0.3 for an early metal's d and 0.7 for a metal's p."}, "notes": ["Our DFT code projects the states on free atoms' orbitals, made orthogonal by Löwdin's method, and our own script averages over energy, so counts and shares are approximate.", "A shell's centre is the mean energy of the middle 80% of its filled states, over all its element's atoms, and its marks are the means around their 10% and 90% points. Its count includes its share of the bonds, so a formally empty shell has one too.", "In our tests against measurement (in arXiv:1505.05245 and arXiv:2007.11150), r²SCAN put the d states of Zn and Cd 1.6 to 3.2 eV too high.", "Energies are from the Fermi level, and states are counted down to −12 eV, or −17 for La 5d, Zn 3d, Ge 4s and Ge 4p. A shell may have gaps between its marks, so its centre is a mean and needn't be a level. Weight in a distant band can pull a mark far out, and the centre too.", "Densities of states are of both spins, and are converged to about 5%, except beside narrow peaks and in dips. Those at the Fermi level are averaged over about 0.1 eV, so beside a steep edge they take in its tail.", "The rest of the states lies in shells that aren't named, such as most elements' outer s, or in no orbital, as between the atoms. Most metals' empty p shells aren't projected on, so their neighbours' counts and shares take in part of that weight.", "The d shell of La is wide enough to take in part of the neighbours' states, so its weight in the filled states and at the Fermi level can be too high.", "The f shell of La is empty in the free atom, so its count is mixed in from other states, and its weight in the filled states and at the Fermi level depends much on the projection.", "These states are calculated without spin–orbit coupling, which would split Au 5d."], "values": {"filled_shells": {"La 5d": {"electrons_per_atom": 2.4, "centre_eV": -2.77, "lower_mark_eV": -8.1, "upper_mark_eV": -0.4}, "La 4f": {"electrons_per_atom": 0.2, "centre_eV": -1.87, "lower_mark_eV": -5.7, "upper_mark_eV": -0.3}, "Au 5d": {"electrons_per_atom": 9.6, "centre_eV": -4.97, "lower_mark_eV": -6.7, "upper_mark_eV": -3.6}, "Zn 3d": {"electrons_per_atom": 9.9, "centre_eV": -7.89, "lower_mark_eV": -8.2, "upper_mark_eV": -7.5}, "Ge 4s": {"electrons_per_atom": 1.6, "centre_eV": -9.04, "lower_mark_eV": -10.6, "upper_mark_eV": -4.0}, "Ge 4p": {"electrons_per_atom": 3.6, "centre_eV": -3.19, "lower_mark_eV": -6.7, "upper_mark_eV": -1.1}}, "states_at_the_fermi_level_per_eV_per_atom": 0.19, "mean_states_per_eV_per_atom_in_ranges_from_the_fermi_level": {"−1.5 to 0 eV": 0.33, "−0.3 to 0 eV": 0.28, "0 to 0.3 eV": 0.24, "0 to 1.5 eV": 0.46}, "shares_at_the_fermi_level_percent": {"La 5d": 38, "Ge 4p": 24, "La 4f": 7, "Au 5d": 3, "Ge 4s": 3, "Zn 3d": 1, "the rest": 24}, "states_at_the_fermi_level_per_eV_per_atom_of_its_element": {"La 5d": 0.36, "La 4f": 0.062, "Au 5d": 0.059, "Zn 3d": 0.006, "Ge 4s": 0.019, "Ge 4p": 0.15}}, "structure": {"cell": {"a": 4.336, "c": 10.518}, "sites": [["La", "2g", 0, 0.5, 0.2492], ["Au", "1a", 0, 0, 0], ["Zn", "1c", 0.5, 0.5, 0.5], ["Zn", "1d", 0, 0, 0.5], ["Zn", "2g", 0, 0.5, 0.8689], ["Ge", "1b", 0.5, 0.5, 0], ["Ge", "2g", 0, 0.5, 0.6351]], "relaxed_in": "r²SCAN", "starting_structure": "a calculated one from the Alexandria database"}, "ground_state": {"method": "r²SCAN", "program": "our DFT code", "energy_above_hull_meV_per_atom": 16, "magnetic_order": "none"}, "notes_on_the_results": {"notes": ["Within 1.5 eV of the Fermi level the density of states, per eV and atom and averaged over about 0.1 eV, is highest (1.03) at the upper end of that range. Within 1.5 eV of the Fermi level it is lowest (0.15) at +0.55 eV."]}, "run_times": {"this_property": ["Our DFT code, r²SCAN single point with density of states (10 atoms, 256 k-points, 1,575-point k-mesh for the density of states): 32 s on 16 vCPUs (AMD EPYC)."]}}